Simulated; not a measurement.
{"formula": "Nb6RuPd", "space_group": "I4/mmm", "property": "electric field gradients and quadrupole couplings", "method": {"name": "r²SCAN", "program": "our DFT code", "known_error": "In our tests on 74 crystals, 83 quadrupole couplings of various elements lay typically 10% from the measured ones, and within 25% four times in five, though small ones can be far off."}, "notes": ["The gradients are for atoms at rest. Vzz is the tensor's principal value of largest size. A coupling is the size of eQVzz/h, for the isotope's tabulated quadrupole moment Q (Stone, IAEA, INDC(NDS)-0833, 2021). A site's number counts its element's sites in the structure's order.", "The gradient at Pd is what is left of large parts that cancel. In our repeats of gradients over 0.3 × 10²¹ V/m² that passed our other checks, our DFT code's and VASP's sizes differed by over a quarter at 3 of 36 sites of Pd and 12 of 55 of Pt."], "caution": "Some of these results are doubtful; see the notes after them.", "values": {"sites": {"Nb1": {"Vzz_1e21_V_per_m2": 7.39, "asymmetry": 0.0, "Vzz_axis": "along c", "isotope": "93Nb", "quadrupole_coupling_size_MHz": 57.2, "highest_NQR_line_MHz": 9.53}, "Nb2": {"Vzz_1e21_V_per_m2": 0.91, "asymmetry": 0.36, "Vzz_axis": "along c", "isotope": "93Nb", "quadrupole_coupling_size_MHz": 7.05, "highest_NQR_line_MHz": 1.16}, "Ru": {"Vzz_1e21_V_per_m2": -13.1, "asymmetry": 0.0, "isotope": "101Ru", "quadrupole_coupling_size_MHz": 146, "highest_NQR_line_MHz": 43.8}, "Pd": {"Vzz_1e21_V_per_m2": -7.46, "asymmetry": 0.0, "isotope": "105Pd", "quadrupole_coupling_size_MHz": 119, "highest_NQR_line_MHz": 35.7}}}, "structure": {"cell": {"a": 4.608, "c": 12.863}, "sites": [["Nb", "4e", 0, 0, 0.2495], ["Nb", "8g", 0, 0.5, 0.1245], ["Ru", "2a", 0, 0, 0], ["Pd", "2b", 0, 0, 0.5]], "relaxed_in": "r²SCAN", "starting_structure": "a calculated one from the Alexandria database"}, "ground_state": {"method": "r²SCAN", "program": "our DFT code", "energy_above_hull_meV_per_atom": 76, "magnetic_order": "none"}, "notes_on_the_results": {"notes": ["By Löwdin's projections, Nb1's d orbitals hold 4.38 electrons, and dxy + dx²−y² − (dxz + dyz)/2 − dz² is +0.01, with z along the axis of Vzz; Nb2's d orbitals hold 4.23 electrons, and dxy + dx²−y² − (dxz + dyz)/2 − dz² is +0.02, with z along the axis of Vzz. These counts move charge from anions to cations, so they compare only between sites with like neighbours, and to about 0.03 electron. A positive imbalance makes Vzz more positive, but uneven p orbitals, which aren't counted, often outweigh it.", "At Ru and Pd, a coarser mesh of k-points may change the gradient by up to a quarter, or by 0.04 × 10²¹ V/m² where it is small."]}, "run_times": {"this_property": ["Our DFT code, r²SCAN single point with electric field gradients (8 atoms, 3,087 k-points): 6 s on 16 vCPUs (AMD EPYC).", "Our DFT code, r²SCAN single point with electric field gradients (8 atoms, 1,600 k-points): 26 s on 4 vCPUs (Intel Xeon).", "Our DFT code, r²SCAN single point (8 atoms, 800 k-points): 20 s on 4 vCPUs (Intel Xeon).", "Together these used 4.7 vCPU-minutes."]}}